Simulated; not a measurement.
{"formula": "CoNi", "space_group": "C2", "property": "Bader charges", "method": {"name": "r²SCAN, with Bader's analysis of the density", "program": "our DFT code", "known_error": "In our tests on over 100 crystals, our DFT code's and VASP's mean charges of an element differed by 0.01 e in the median, and by about 0.3 e at most, in perchlorates, where our DFT code's match a calculation with all the electrons."}, "notes": ["A Bader charge is not an oxidation state: in a salt it's usually smaller, and in an alloy it also counts how the atoms share the space.", "Our own script averages the atoms' charges, and gives any maximum of the density on a bond between two like atoms of a non-metal or metalloid to those atoms.", "Electrons between the atoms, as in an electride, count as an atom's unless the density has a maximum there.", "The remaining notes are on the crystal's structure and ground state.", "r²SCAN puts the magnetic metals Cr, Fe and Co too low in energy beside many of their compounds, so one that has been made can seem unstable, most of all where that element is among its competing phases.", "r²SCAN can give a metal moments that are too large, or that the real one lacks, and can choose the wrong order."], "values": {"mean_charges_e": {"Co": 0.12, "Ni": -0.12}, "mean_basin_volumes_Å3": {"Co": 10.5, "Ni": 10.7}}, "structure": {"cell": {"a": 7.398, "b": 4.285, "c": 4.716, "beta": 121.81}, "sites": [["Co", "2a", 0, 0, 0], ["Co", "4c", 0.1662, 0.6688, 0.4975], ["Ni", "2b", 0, 0.1699, 0.5], ["Ni", "4c", 0.1677, 0.5002, 0.0026]], "relaxed_in": "r²SCAN", "starting_structure": "a calculated one from the Alexandria database"}, "ground_state": {"method": "r²SCAN", "program": "our DFT code", "energy_above_hull_meV_per_atom": 34, "magnetic_order": "ferromagnetic"}, "notes_on_the_results": {"notes": ["The remaining notes are on the crystal's structure and ground state.", "The crystal lies 34 meV per atom above another structure of this formula, one from our own calculations in space group Pmma."]}, "run_times": {"this_property": ["Our DFT code, r²SCAN single point with Bader charges (6 atoms, 1,344 k-points, spin-polarised): 82 s on 16 vCPUs (AMD EPYC)."]}}